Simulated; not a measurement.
{"formula": "NiH4I2O10·6H2O", "space_group": "P2_1/c", "property": "electric field gradients and quadrupole couplings", "method": {"name": "r²SCAN+rVV10", "program": "our DFT code", "known_error": "In our tests on 74 crystals, none a known magnet or with a U, 83 quadrupole couplings lay typically 10% from the measured ones, but small ones can be far off, and in four salts with nearly degenerate d orbitals Fe's Mössbauer splittings were mostly 1.6 to 3 times too large."}, "notes": ["The gradients are for atoms at rest. Vzz is the tensor's principal value of largest size. A coupling is the size of eQVzz/h, for the isotope's tabulated quadrupole moment Q (Stone, IAEA, INDC(NDS)-0833, 2021). A site's number counts its element's sites in the structure's order.", "Spin–orbit coupling is left out, which can move the gradients at and beside I. In our tests it moved some heavy elements' by next to nothing, and Bi's in Bi₂Se₃ by over half.", "The gradient at Ni is less sure than the known error says. In our repeats of gradients over 0.3 × 10²¹ V/m² that passed our other checks, our DFT code's and VASP's sizes differed by over a quarter at 17 of 48 sites of Ni and 12 of 44 of Ir, against 4% of all others.", "The gradients are those of the magnetic state, whose order, uneven filling of the orbitals or slight distortion can give a site a gradient or an asymmetry that the structure's symmetry forbids. Where it makes a site's atoms differ, the largest is given. An NQR line leaves out the hyperfine field of that order, which would split it.", "Our tests had no ²H. Where water or a CH₃, NH₃ or NH₄ group turns, a measured coupling is an average, and can be far smaller.", "The remaining notes are on the crystal's structure and ground state.", "Without a U, the gap in r²SCAN+rVV10 of a compound with moments on an open d shell can be several times too narrow.", "r²SCAN+rVV10 can choose the wrong magnetic order, or give one to a crystal that really has none."], "caution": "Some of these results are doubtful; see the notes after them.", "structure": {"cell": {"a": 10.708, "b": 5.311, "c": 11.534, "beta": 112.2}, "sites": [["Ni", "2a", 0, 0, 0], ["H", "4e", 0.0408, 0.1424, 0.2277], ["H", "4e", 0.1171, 0.6599, 0.3455], ["H", "4e", 0.111, 0.545, 0.0871], ["H", "4e", 0.1864, 0.2297, 0.4709], ["H", "4e", 0.2046, 0.7349, 0.6557], ["H", "4e", 0.2457, 0.1562, 0.1071], ["H", "4e", 0.3641, 0.5761, 0.393], ["H", "4e", 0.4772, 0.6479, 0.6735], ["I", "4e", 0.3768, 0.0259, 0.3753], ["O", "4e", 0.0303, 0.6712, 0.354], ["O", "4e", 0.1091, 0.7156, 0.1183], ["O", "4e", 0.1641, 0.2315, 0.0454], ["O", "4e", 0.2172, 0.1707, 0.3476], ["O", "4e", 0.3114, 0.7132, 0.412], ["O", "4e", 0.3556, 0.5744, 0.7184], ["O", "4e", 0.4383, 0.1071, 0.5572], ["O", "4e", 0.4437, 0.1513, 0.853]], "relaxed_in": "r²SCAN+rVV10", "starting_structure": "a calculated one from the Materials Cloud three-dimensional crystals database, as copied in the data set Massive Atomic Diversity"}, "values": {"sites": {"Ni": {"Vzz_1e21_V_per_m2": 1.43, "asymmetry": 0.28, "isotope": "61Ni", "quadrupole_coupling_size_MHz": 5.59, "highest_NQR_line_MHz": 2.83}, "H1": {"Vzz_1e21_V_per_m2": 3.75, "asymmetry": 0.11, "isotope": "2H", "quadrupole_coupling_size_MHz": 0.259, "highest_NQR_line_MHz": 0.202}, "H2": {"Vzz_1e21_V_per_m2": 3.84, "asymmetry": 0.11, "isotope": "2H", "quadrupole_coupling_size_MHz": 0.265, "highest_NQR_line_MHz": 0.206}, "H3": {"Vzz_1e21_V_per_m2": 3.58, "asymmetry": 0.12, "isotope": "2H", "quadrupole_coupling_size_MHz": 0.247, "highest_NQR_line_MHz": 0.193}, "H4": {"Vzz_1e21_V_per_m2": 2.78, "asymmetry": 0.13, "isotope": "2H", "quadrupole_coupling_size_MHz": 0.192, "highest_NQR_line_MHz": 0.15}, "H5": {"Vzz_1e21_V_per_m2": 3.29, "asymmetry": 0.13, "isotope": "2H", "quadrupole_coupling_size_MHz": 0.227, "highest_NQR_line_MHz": 0.178}, "H6": {"Vzz_1e21_V_per_m2": 3.48, "asymmetry": 0.1, "isotope": "2H", "quadrupole_coupling_size_MHz": 0.241, "highest_NQR_line_MHz": 0.186}, "H7": {"Vzz_1e21_V_per_m2": 2.94, "asymmetry": 0.18, "isotope": "2H", "quadrupole_coupling_size_MHz": 0.203, "highest_NQR_line_MHz": 0.162}, "H8": {"Vzz_1e21_V_per_m2": 2.75, "asymmetry": 0.13, "isotope": "2H", "quadrupole_coupling_size_MHz": 0.19, "highest_NQR_line_MHz": 0.149}, "I": {"Vzz_1e21_V_per_m2": -10.9, "asymmetry": 0.68, "Vzz_axis": "at 25° to its shortest bond (to O)", "isotope": "127I", "quadrupole_coupling_size_MHz": 181, "highest_NQR_line_MHz": 50.5}, "O1": {"Vzz_1e21_V_per_m2": -14.3, "asymmetry": 0.69, "isotope": "17O", "quadrupole_coupling_size_MHz": 8.88, "highest_NQR_line_MHz": 2.47}, "O2": {"Vzz_1e21_V_per_m2": -13.2, "asymmetry": 0.68, "isotope": "17O", "quadrupole_coupling_size_MHz": 8.16, "highest_NQR_line_MHz": 2.28}, "O3": {"Vzz_1e21_V_per_m2": -11.1, "asymmetry": 0.85, "isotope": "17O", "quadrupole_coupling_size_MHz": 6.87, "highest_NQR_line_MHz": 1.86}, "O4": {"Vzz_1e21_V_per_m2": 17.6, "asymmetry": 0.23, "isotope": "17O", "quadrupole_coupling_size_MHz": 10.9, "highest_NQR_line_MHz": 3.23}, "O5": {"Vzz_1e21_V_per_m2": -14.2, "asymmetry": 0.84, "isotope": "17O", "quadrupole_coupling_size_MHz": 8.77, "highest_NQR_line_MHz": 2.38}, "O6": {"Vzz_1e21_V_per_m2": 16.1, "asymmetry": 0.18, "isotope": "17O", "quadrupole_coupling_size_MHz": 9.96, "highest_NQR_line_MHz": 2.97}, "O7": {"Vzz_1e21_V_per_m2": -14.2, "asymmetry": 0.93, "isotope": "17O", "quadrupole_coupling_size_MHz": 8.76, "highest_NQR_line_MHz": 2.34}, "O8": {"Vzz_1e21_V_per_m2": -14.4, "asymmetry": 0.89, "isotope": "17O", "quadrupole_coupling_size_MHz": 8.9, "highest_NQR_line_MHz": 2.4}}}, "ground_state": {"method": "r²SCAN+rVV10", "program": "our DFT code", "energy_above_hull_meV_per_atom": 26, "magnetic_order": "ferromagnetic", "kind_of_order_is_decided_in_this_method": false}, "notes_on_the_results": {"notes": ["By Löwdin's projections, I's p orbital along the axis of Vzz holds 0.81 electrons, and the two across it 0.84 each on average. These counts move charge from anions to cations, so they compare only between sites with like neighbours, and to about 0.03 electron. In our tests an imbalance of under 0.2 electron followed the gradient poorly.", "Where the asymmetry is near 1, Vzz's sign and axis say little.", "The remaining notes are on the crystal's structure and ground state.", "The magnetic order is undecided, since the lowest states are too close to rank with confidence."]}, "run_times": {"this_property": ["Our DFT code, r²SCAN+rVV10 single point with electric field gradients (70 atoms, 72 k-points, spin-polarised): 2.2 min on 16 vCPUs (Intel Xeon).", "Our DFT code, r²SCAN+rVV10 single point (70 atoms, 72 k-points, spin-polarised): 3.3 min on 16 vCPUs (Intel Xeon).", "Together these used 88 vCPU-minutes."]}}